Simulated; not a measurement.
{"formula": "CsBiO2", "space_group": "C2/c", "property": "electric field gradients and quadrupole couplings", "method": {"name": "r²SCAN", "program": "dft", "known_error": "In our tests on 74 crystals, 83 quadrupole couplings of various elements lay typically 10% from the measured ones, and within 25% four times in five, though small ones can be far off."}, "notes": ["The gradients are for atoms at rest. Vzz is the tensor's principal value of largest size. A coupling is the size of eQVzz/h, for the isotope's tabulated quadrupole moment Q (Stone, IAEA, INDC(NDS)-0833, 2021, and for Bi arXiv:2503.19488). The gradients are calculated with harder PAW data than usual, which can change the gradients at elements other than Bi by about a tenth.", "Spin–orbit coupling is left out, which can move the gradients at and beside Bi. In our tests it moved some heavy elements' by next to nothing, and Bi's in Bi₂Se₃ by over half."], "caution": "Some of these results are doubtful; see the notes after them.", "structure": {"cell": {"a": 8.308, "b": 9.403, "c": 5.976, "beta": 122.69}, "sites": [["Cs", "4e", 0, 0.1417, 0.25], ["Bi", "4e", 0, 0.5869, 0.25], ["O", "8f", 0.1752, 0.4469, 0.208]], "relaxed_in": "r²SCAN", "starting_structure": "a calculated one from the Materials Project"}, "values": {"sites": {"Cs": {"Vzz_1e21_V_per_m2": -9.21, "asymmetry": 0.94, "isotope": "133Cs", "quadrupole_coupling_size_MHz": 0.763, "highest_NQR_line_MHz": 0.148}, "Bi": {"Vzz_1e21_V_per_m2": -64.9, "asymmetry": 0.9, "Vzz_axis": "along b", "isotope": "209Bi", "quadrupole_coupling_size_MHz": 662, "highest_NQR_line_MHz": 103}, "O": {"Vzz_1e21_V_per_m2": 8.15, "asymmetry": 0.4, "isotope": "17O", "quadrupole_coupling_size_MHz": 5.05, "highest_NQR_line_MHz": 1.47}}}, "ground_state": {"method": "r²SCAN", "program": "dft", "energy_above_hull_meV_per_atom": 0, "magnetic_order": "none"}, "notes_on_the_results": {"notes": ["By Löwdin's projections, Bi's p orbital along the axis of Vzz holds 0.81 electrons, and the two across it 0.55 each on average. These counts move charge from anions to cations, so they compare only between sites with like neighbours, and to about 0.03 electron. In our tests such counts followed large changes of a gradient, but not always those of about 10%.", "Where the asymmetry is near 1, Vzz's sign and axis say little.", "The remaining notes are on the crystal's structure and ground state.", "Without spin–orbit coupling, a wide gap in r²SCAN of an oxide of Bi is typically within about 10% of the measured edge of absorption."]}, "run_times": {"this_property": ["r²SCAN single point with electric field gradients (8 atoms, 224 k-points, 800 eV cutoff): 23 s on 4 vCPUs (AMD EPYC).", "r²SCAN single point (8 atoms, 224 k-points): 11 s on 4 vCPUs (AMD EPYC).", "Together these used 2.3 vCPU-minutes."]}}